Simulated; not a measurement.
{"material": "TaIr on AlAs(001)", "family": "metallic compounds on III–V and II–VI semiconductors", "design": {"semiconductor": "AlAs", "face": "(001)", "contact": "TaIr"}, "name": "TaIr on AlAs(001)", "semiconductor": "AlAs", "semiconductor_face": "(001)", "contact": "TaIr", "contact_structure": "relaxed from COD 1523600", "contact_space_group": "Pmma", "spin": "none, so any magnetic order is left out", "terminating_element": null, "segregated_element": null, "method": "Periodic cells of alternating semiconductor and contact, each with two interfaces and its own orientation of the contact, which takes the strain. The learned potential PET-MAD chose each cell's endings and arrangement. Our DFT code then relaxed all but the semiconductor's middle in r²SCAN (PAW, 480 eV). A barrier joins r²SCAN's Fermi level to the bulk's HSE06 band edges through the electrostatic potential in that middle, with spin–orbit coupling in the valence edge. It and the interface energy are means of the cell's two interfaces. The interface energy is against the bulk semiconductor and the strained contact, whose strain energy is the learned potential's, at the chemical potentials given, which are in the middle of any range that is left free, and against the pure element for any added atoms. That with no reservoir has each cell at the potentials that favour it least, of those that the two crystals allow. A relaxation has settled once its forces are under 0.12 eV/Å and the next step promises under 0.03 eV, or once they are under 0.35 eV/Å and two steps have gained under 0.03 eV.", "check_against_measurements": {"summary": "This method failed its comparison with measurements on such contacts. Against 47 published barriers of cleanly laid contacts on III–V crystals, nearly all pure metals and two on an antimony-covered face, it was 0.30 eV off (root mean square), and 0.19 eV too low on average. The difference between two contacts on one crystal was 0.22 eV off, which is worse than the 0.17 eV of predicting none, though the difference between two semiconductors under one metal did beat that. These compounds, the ordered alloys and interface energies are unchecked. So these values are this method's, and aren't known to be a real contact's.", "properties": {}}, "notes": ["with one cell, the barrier is that of the arrangement found, and another search could give a different one", "arsenic's chemical potential is against its layers as r²SCAN relaxed them, which lie much further apart than in grey arsenic", "every interface is clean and at 0 K; the search lets the outer 3 to 4 Å of each crystal mix, which for a reactive metal can take up most or all of the contact, as that may be only 11 Å thick", "the search is short and can miss the lowest arrangement, and the barriers have no image lowering or band bending", "the k-mesh is shifted to leave out the zone's centre, so states at a band's very edge aren't sampled; a negative barrier means that the Fermi level lies in the band, and its size is rough", "VASP supplied the band edges' small steps from the k-mesh to the true extrema, and the spin–orbit shift"], "caution": "Some of these results are doubtful; see the notes after them.", "electron_barrier_eV": 0.64, "hole_barrier_eV": 1.35, "hse06_band_gap_eV": 1.99, "interface_energy_J_per_m2": 1.3, "interface_energy_with_no_reservoir_J_per_m2": 1.61, "values_are": "means over the cells", "cells_without_a_result": 0, "barrier_standard_error_eV": 0.14, "barrier_standard_error_is": "from the 0.14 eV by which such a contact's cells usually scatter", "chemical_potentials_against_the_elements_eV": {"Al": -0.63, "As": -0.63, "Ta": -0.64, "Ir": -0.64}, "cells": [{"contact_face": "(100)", "contact_strains_percent": [-0.8, -2.0], "area_angstrom2": 80.6, "formula": "Al40As45Ir36Ta36", "electron_barrier_eV": 0.64, "hole_barrier_eV": 1.35, "interface_energy_J_per_m2": 1.3, "k_mesh": [6, 2, 1], "largest_force_eV_per_angstrom": 0.1, "relaxation_settled": true, "thickest_mixed_layer_angstrom": 0.0, "contact_atoms": 72, "contact_atoms_over_3.6_angstrom_from_the_semiconductors": 50, "structure_from_the_learned_potential": {"lattice_angstrom": [[4.014, 4.014, 0.0], [-12.041, 8.028, 0.0], [-3.124, 1.566, 39.184]], "species": ["Ta", "Ta", "Ta", "Ta", "Ta", "Ta", "Ir", "Ir", "Ir", "Ir", "Ir", "Ir", "Ir", "Ir", "Ir", "Ir", "Ir", "Ir", "Ta", "Ta", "Ta", "Ta", "Ta", "Ta", "As", "As", "As", "As", "As", "Al", "Al", "Al", "Al", "Al", "As", "As", "As", "As", "As", "Al", "Al", "Al", "Al", "Al", "As", "As", "As", "As", "As", "Al", "Al", "Al", "Al", "Al", "As", "As", "As", "As", "As", "Al", "Al", "Al", "Al", "Al", "As", "As", "As", "As", "As", "Al", "Al", "Al", "Al", "Al", "As", "As", "As", "As", "As", "Al", "Al", "Al", "Al", "Al", "As", "As", "As", "As", "As", "Al", "Al", "Al", "Al", "Al", "As", "As", "As", "As", "As", "Al", "Al", "Al", "Al", "Al", "As", "As", "As", "As", "As", "Ta", "Ta", "Ta", "Ta", "Ta", "Ta", "Ir", "Ir", "Ir", "Ir", "Ir", "Ir", "Ir", "Ir", "Ir", "Ir", "Ir", "Ir", "Ta", "Ta", "Ta", "Ta", "Ta", "Ta", "Ta", "Ta", "Ta", "Ta", "Ta", "Ta", "Ir", "Ir", "Ir", "Ir", "Ir", "Ir", "Ir", "Ir", "Ir", "Ir", "Ir", "Ir", "Ta", "Ta", "Ta", "Ta", "Ta", "Ta"], "cartesian_positions_angstrom": [[-8.691, 8.745, -16.145], [-3.279, 7.397, -16.172], [-6.679, 10.748, -16.138], [-5.278, 5.38, -16.17], [0.041, 4.061, -16.078], [-1.964, 2.052, -16.052], [-6.01, 8.035, -15.647], [-8.014, 6.03, -15.578], [0.664, 1.373, -15.511], [2.672, 3.354, -15.509], [-0.638, 6.682, -15.535], [-2.648, 4.705, -15.53], [-9.702, 7.68, -13.849], [-6.336, 4.363, -13.87], [-7.619, 9.588, -13.77], [-4.406, 6.468, -13.79], [1.04, 4.963, -13.71], [-1.03, 3.082, -13.71], [-7.026, 7.018, -13.332], [-5.005, 9.024, -13.334], [-0.298, 0.292, -13.213], [-3.702, 3.707, -13.23], [1.725, 2.279, -13.183], [-1.732, 5.753, -13.198], [-8.082, 10.403, -11.453], [-3.972, 5.655, -11.471], [-0.191, 2.143, -11.393], [0.179, 5.893, -11.396], [-8.022, 6.009, -11.172], [1.934, 2.055, -10.038], [-1.947, 5.966, -10.048], [-5.928, 5.966, -9.916], [-6.107, 10.086, -9.921], [-2.012, 2.006, -9.792], [-6.019, 8.027, -8.564], [-10.071, 8.1, -8.558], [-1.971, 7.949, -8.56], [-2.013, 4.054, -8.496], [2.01, 3.973, -8.495], [-4.004, 8.031, -7.13], [-8.037, 8.024, -7.13], [-4.021, 4.015, -7.079], [-12.035, 8.027, -7.078], [-0.001, 4.014, -7.073], [-0.006, 2.005, -5.677], [-8.028, 6.02, -5.708], [-8.021, 10.02, -5.694], [0.005, 6.022, -5.678], [-4.02, 6.034, -5.693], [-6.021, 10.034, -4.257], [-2.007, 6.021, -4.257], [-6.021, 6.021, -4.257], [-10.034, 10.034, -4.257], [-2.007, 2.007, -4.257], [-10.034, 8.028, -2.838], [-2.007, 8.028, -2.838], [-6.021, 8.028, -2.838], [2.007, 4.014, -2.838], [-2.007, 4.014, -2.838], [-4.014, 8.028, -1.419], [0.0, 4.014, -1.419], [-4.014, 4.014, -1.419], [-8.028, 8.028, -1.419], [4.014, 4.014, -1.419], [-8.028, 6.021, 0.0], [0.0, 6.021, 0.0], [-4.014, 6.021, 0.0], [-8.028, 10.034, 0.0], [0.0, 2.007, 0.0], [-2.007, 6.021, 1.419], [2.007, 2.007, 1.419], [-2.007, 2.007, 1.419], [-6.021, 6.021, 1.419], [-6.021, 10.034, 1.419], [-2.007, 8.028, 2.838], [2.007, 4.014, 2.838], [-2.007, 4.014, 2.838], [-6.021, 8.028, 2.838], [-10.034, 8.028, 2.838], [0.0, 4.014, 4.257], [-8.028, 8.028, 4.257], [4.014, 4.014, 4.257], [-4.014, 4.014, 4.257], [-4.014, 8.028, 4.257], [0.012, 6.014, 5.694], [-8.042, 10.041, 5.693], [-0.001, 2.006, 5.709], [-4.01, 6.026, 5.678], [-8.026, 6.014, 5.675], [-6.019, 6.021, 7.073], [-6.02, 10.04, 7.072], [-2.005, 6.012, 7.081], [-2.005, 2.02, 7.13], [-10.039, 10.025, 7.128], [-5.981, 4.01, 8.494], [-6.058, 8.034, 8.493], [-2.078, 4.05, 8.567], [-9.956, 7.989, 8.552], [2.005, 4.015, 8.561], [-4.014, 8.03, 9.79], [-7.972, 11.954, 9.905], [-0.049, 4.107, 9.928], [-4.068, 4.086, 10.042], [-7.975, 7.964, 10.034], [0.013, 1.997, 11.162], [-4.144, 6.211, 11.396], [-7.891, 5.841, 11.386], [-0.365, 6.079, 11.463], [-7.66, 9.992, 11.451], [-4.29, 4.302, 13.2], [-7.758, 7.765, 13.175], [-2.302, 6.321, 13.223], [-5.716, 9.733, 13.207], [0.995, 3.018, 13.325], [-1.015, 1.028, 13.323], [-6.963, 4.991, 13.708], [-5.081, 7.067, 13.705], [-8.479, 10.457, 13.764], [0.44, 5.63, 13.79], [-1.664, 3.701, 13.871], [-10.381, 8.367, 13.846], [-1.351, 7.366, 15.528], [-6.702, 8.684, 15.505], [-3.382, 5.363, 15.537], [-8.68, 6.676, 15.507], [-0.012, 2.009, 15.572], [1.998, 4.017, 15.642], [-4.052, 7.991, 16.052], [-6.063, 5.987, 16.073], [-0.721, 4.671, 16.165], [-2.734, 2.67, 16.173], [-7.38, 11.315, 16.134], [-9.396, 9.317, 16.137], [1.63, 3.649, 18.145], [-1.702, 7.023, 18.102], [-5.011, 10.351, 18.068], [-0.378, 1.641, 18.119], [-3.713, 5.019, 18.111], [-7.025, 8.352, 18.073], [-1.082, 4.296, 18.706], [-4.394, 7.656, 18.659], [-7.734, 10.993, 18.68], [0.924, 6.308, 18.72], [-6.399, 5.646, 18.662], [-9.755, 8.979, 18.674], [0.603, 2.636, 20.502], [-2.737, 5.975, 20.519], [-6.049, 9.332, 20.475], [2.623, 4.647, 20.513], [-0.735, 7.982, 20.528], [-8.058, 7.317, 20.465], [-0.114, 5.267, 21.109], [-3.422, 8.6, 21.076], [-6.756, 11.975, 21.06], [-2.127, 3.265, 21.107], [-5.436, 6.599, 21.077], [-8.766, 9.97, 21.034]]}, "structure_relaxed_in_r2scan": {"lattice_angstrom": [[4.014, 4.014, 0.0], [-12.041, 8.028, 0.0], [-5.677, -0.96, 38.921]], "species": ["Ta", "Ta", "Ta", "Ta", "Ta", "Ta", "Ir", "Ir", "Ir", "Ir", "Ir", "Ir", "Ir", "Ir", "Ir", "Ir", "Ir", "Ir", "Ta", "Ta", "Ta", "Ta", "Ta", "Ta", "As", "As", "As", "As", "As", "Al", "Al", "Al", "Al", "Al", "As", "As", "As", "As", "As", "Al", "Al", "Al", "Al", "Al", "As", "As", "As", "As", "As", "Al", "Al", "Al", "Al", "Al", "As", "As", "As", "As", "As", "Al", "Al", "Al", "Al", "Al", "As", "As", "As", "As", "As", "Al", "Al", "Al", "Al", "Al", "As", "As", "As", "As", "As", "Al", "Al", "Al", "Al", "Al", "As", "As", "As", "As", "As", "Al", "Al", "Al", "Al", "Al", "As", "As", "As", "As", "As", "Al", "Al", "Al", "Al", "Al", "As", "As", "As", "As", "As", "Ta", "Ta", "Ta", "Ta", "Ta", "Ta", "Ir", "Ir", "Ir", "Ir", "Ir", "Ir", "Ir", "Ir", "Ir", "Ir", "Ir", "Ir", "Ta", "Ta", "Ta", "Ta", "Ta", "Ta", "Ta", "Ta", "Ta", "Ta", "Ta", "Ta", "Ir", "Ir", "Ir", "Ir", "Ir", "Ir", "Ir", "Ir", "Ir", "Ir", "Ir", "Ir", "Ta", "Ta", "Ta", "Ta", "Ta", "Ta"], "cartesian_positions_angstrom": [[-8.652, 8.751, -16.085], [-3.242, 7.428, -16.105], [-6.654, 10.76, -16.053], [-5.228, 5.402, -16.113], [0.06, 4.051, -15.976], [-1.96, 2.051, -15.928], [-5.998, 8.031, -15.634], [-7.987, 6.048, -15.582], [0.663, 1.364, -15.492], [2.681, 3.348, -15.482], [-0.631, 6.662, -15.527], [-2.648, 4.682, -15.512], [-9.675, 7.662, -13.825], [-6.331, 4.389, -13.866], [-7.558, 9.551, -13.75], [-4.435, 6.506, -13.775], [1.067, 4.948, -13.658], [-1.041, 3.094, -13.658], [-7.015, 7.038, -13.268], [-4.942, 9.036, -13.304], [-0.285, 0.289, -13.145], [-3.691, 3.724, -13.177], [1.748, 2.271, -13.164], [-1.72, 5.759, -13.18], [-8.074, 10.39, -11.437], [-3.962, 5.657, -11.458], [-0.203, 2.174, -11.381], [0.205, 5.874, -11.385], [-8.021, 6.024, -11.096], [1.922, 2.058, -10.031], [-1.924, 5.975, -10.038], [-5.912, 5.988, -9.907], [-6.114, 10.072, -9.906], [-2.007, 2.01, -9.772], [-6.02, 8.03, -8.532], [-10.079, 8.095, -8.544], [-1.96, 7.964, -8.546], [-2.01, 4.061, -8.48], [2.016, 3.975, -8.476], [-3.997, 8.03, -7.131], [-8.042, 8.023, -7.128], [-4.015, 4.017, -7.078], [-12.035, 8.03, -7.072], [0.002, 4.018, -7.076], [-0.006, 2.009, -5.664], [-8.028, 6.017, -5.695], [-8.022, 10.021, -5.681], [0.006, 6.025, -5.665], [-4.019, 6.034, -5.681], [-6.021, 10.034, -4.257], [-2.007, 6.021, -4.257], [-6.021, 6.021, -4.257], [-10.034, 10.034, -4.257], [-2.007, 2.007, -4.257], [-10.034, 8.028, -2.838], [-2.007, 8.028, -2.838], [-6.021, 8.028, -2.838], [2.007, 4.014, -2.838], [-2.007, 4.014, -2.838], [-4.014, 8.028, -1.419], [0.0, 4.014, -1.419], [-4.014, 4.014, -1.419], [-8.028, 8.028, -1.419], [4.014, 4.014, -1.419], [-8.028, 6.021, 0.0], [0.0, 6.021, 0.0], [-4.014, 6.021, 0.0], [-8.028, 10.034, 0.0], [0.0, 2.007, 0.0], [-2.007, 6.021, 1.419], [2.007, 2.007, 1.419], [-2.007, 2.007, 1.419], [-6.021, 6.021, 1.419], [-6.021, 10.034, 1.419], [-2.007, 8.028, 2.838], [2.007, 4.014, 2.838], [-2.007, 4.014, 2.838], [-6.021, 8.028, 2.838], [-10.034, 8.028, 2.838], [0.0, 4.014, 4.257], [-8.028, 8.028, 4.257], [4.014, 4.014, 4.257], [-4.014, 4.014, 4.257], [-4.014, 8.028, 4.257], [0.015, 6.016, 5.682], [-8.04, 10.04, 5.678], [-0.003, 2.007, 5.695], [-4.011, 6.026, 5.665], [-8.025, 6.014, 5.661], [-6.02, 6.018, 7.074], [-6.018, 10.036, 7.068], [-2.004, 6.015, 7.078], [-2.004, 2.025, 7.134], [-10.039, 10.021, 7.125], [-5.98, 4.007, 8.479], [-6.065, 8.033, 8.474], [-2.071, 4.06, 8.556], [-9.967, 7.982, 8.534], [2.003, 4.013, 8.532], [-4.018, 8.024, 9.77], [-7.992, 11.936, 9.89], [-0.031, 4.11, 9.92], [-4.068, 4.101, 10.041], [-7.984, 7.948, 10.027], [0.034, 1.989, 11.092], [-4.159, 6.228, 11.39], [-7.862, 5.819, 11.371], [-0.351, 6.076, 11.45], [-7.663, 9.992, 11.439], [-4.274, 4.296, 13.198], [-7.761, 7.761, 13.142], [-2.288, 6.319, 13.165], [-5.726, 9.728, 13.148], [0.974, 2.992, 13.296], [-1.034, 1.04, 13.264], [-6.961, 4.973, 13.659], [-5.106, 7.07, 13.658], [-8.525, 10.497, 13.741], [0.468, 5.586, 13.78], [-1.655, 3.681, 13.865], [-10.41, 8.376, 13.821], [-1.354, 7.372, 15.514], [-6.688, 8.708, 15.477], [-3.377, 5.389, 15.527], [-8.67, 6.694, 15.483], [-0.016, 2.003, 15.572], [2.009, 4.029, 15.634], [-4.066, 7.995, 15.922], [-6.066, 5.97, 15.98], [-0.737, 4.665, 16.105], [-2.75, 2.655, 16.118], [-7.406, 11.292, 16.061], [-9.436, 9.306, 16.053], [1.359, 3.392, 18.026], [-1.956, 6.79, 18.021], [-5.26, 10.111, 17.949], [-0.637, 1.382, 18.016], [-3.955, 4.777, 18.016], [-7.273, 8.111, 17.946], [-1.306, 4.071, 18.591], [-4.616, 7.444, 18.53], [-7.958, 10.776, 18.554], [0.71, 6.092, 18.601], [-6.62, 5.436, 18.542], [-9.964, 8.77, 18.537], [0.322, 2.372, 20.381], [-3.011, 5.719, 20.378], [-6.323, 9.076, 20.309], [2.342, 4.386, 20.367], [-1.003, 7.73, 20.386], [-8.327, 7.073, 20.322], [-0.369, 5.027, 20.959], [-3.692, 8.366, 20.914], [-6.996, 11.747, 20.902], [-2.388, 3.032, 20.968], [-5.686, 6.361, 20.905], [-9.004, 9.738, 20.892]]}}], "notes_on_the_results": {"notes": ["in cell 1 the two interfaces together are rich in the semiconductor's anions, as the search could choose among a face's endings and add atoms; a real contact with fewer to draw on could have another barrier", "the search could add or remove atoms at the chemical potentials given, as if from a reservoir, and the interface energy includes what that gained; had the two crystals been their only source, with pure elements left over, the same cells would give 1.61 J/m², or less if those elements reacted in turn"]}, "run_times": ["structure search with the learned potential PET-MAD, 3 runs (157 to 186 atoms): 608 to 1,142 s each on 16 vCPUs (AMD EPYC, Intel Xeon).", "r²SCAN relaxation in our DFT code (157 atoms): 723 s on 16 vCPUs (Intel Xeon).", "r²SCAN single point in our DFT code (157 atoms): 1,717 s on 16 vCPUs (Intel Xeon)."]}